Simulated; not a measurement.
{"formula": "ScNbO4", "space_group": "I4_1/a", "property": "relaxed structure and formation energy", "method": {"name": "r²SCAN", "program": "dft", "known_error": "On oxides and halides in our tests, it missed measured formation enthalpies by 0.07 eV per atom and volumes by 1% on average. Its competing phases and elements may have used any of our builds. Put on one zero, their energies agreed within 0.13 meV per atom in nine of ten, but about one magnetic run in fifty ended in another state."}, "notes": ["A learned potential took the relaxation's first steps, and DFT finished it. No distortion of lower symmetry was looked for, except any that an order of spins or orbitals brings, so the crystal may be unstable against one.", "The hull is built from a list of measured and predicted phases of these elements, in the same method. Most of those were relaxed by a learned potential and then loosely by DFT, which in a few left the potential's cell as it was.", "In our tests the cohesive energies of 22 transition metals missed by 0.4 eV per atom on average, and a compound carries its elements' errors in proportion.", "The formation energy is relative to hcp Sc (ferromagnetic in r²SCAN, unlike the real metal; the moments lower that metal by about 40 meV per Sc atom), bcc Nb and O₂ molecules.", "In a wide-gap oxide of Ti, V, Nb, Ta, Mo or W, the gap in r²SCAN is typically 0 to 15% below the measured edge of absorption, by our tests."], "caution": "Some of these results are doubtful; see the notes after them.", "values": {"formation_energy_eV_per_atom": -3.33, "energy_above_hull_meV_per_atom": 30, "cohesive_energy_eV_per_atom": 6.97, "band_gap_eV": 3.84, "gap_is_direct": false, "least_direct_gap_eV": 4.09, "density_g_per_cm3": 5.11, "volume_Å3_per_atom": 10.93, "magnetic_order": "none", "dimensions_of_bonding": 3, "is_polar": false, "nearest_neighbours_Å": {"Nb–O": 1.88, "Sc–O": 2.16}, "neighbours": {"Sc": "8 O (4 at 2.16 and 4 at 2.30 Å) [distorted ScO₈ triangular dodecahedron]", "Nb": "8 O (4 at 1.88 and 4 at 2.58 Å) [NbO₄ tetrahedron, angles 105 to 119°]", "O": "2 Nb at 1.88 and 2.58 Å and 2 Sc at 2.16 and 2.30 Å"}, "shortest_distances_of_other_pairs_Å": {"Sc–Nb": 3.53, "Sc–Sc": 3.62, "Nb–Nb": 3.62}, "lowest_mixture_of_other_formulas": [{"formula": "Sc11Nb3O24", "space_group": "P1", "share_of_atoms": 0.576, "formation_energy_eV_per_atom": -3.614, "structure_is_from": "the Materials Project"}, {"formula": "Nb2O5", "space_group": "C2/c", "share_of_atoms": 0.424, "formation_energy_eV_per_atom": -2.889, "structure_is_from": "the Materials Project"}], "energy_above_that_mixture_meV_per_atom": -24}, "measured": ["Measured on ScNbO4 (monoclinic wolframite-type, P2/c): band gap 4.8 eV (powder, UV-vis diffuse reflectance)."], "structure": {"origin_choice": 2, "cell": {"a": 4.997, "c": 10.503}, "sites": [["Sc", "4a", 0, 0.25, 0.125], ["Nb", "4b", 0, 0.25, 0.625], ["O", "16f", 0.2002, 0.0056, 0.2838]], "relaxed_in": "r²SCAN", "before_relaxation": {"source": "a guess, made by putting other elements into another crystal's structure, and relaxing or resizing it with learned potentials", "space_group": "I4_1/a", "origin_choice": 2, "cell": {"a": 4.995, "c": 10.53}, "sites": [["Sc", "4a", 0, 0.25, 0.125], ["Nb", "4b", 0, 0.25, 0.625], ["O", "16f", 0.1999, 0.0059, 0.284]]}}, "notes_on_the_results": {"notes": ["In a separate calculation of its elastic constants at 0 K, a strain lowered the structure's energy, so it came out mechanically unstable. These values are for it undistorted.", "Through its 8 O, Sc shares edges with 4 Sc and 8 Nb. Through its 8 O, Nb shares edges with 8 Sc and 4 Nb.", "The crystal lies 30 meV per atom above another structure of this formula, one from the Materials Project in space group P2/c. That structure has a formation energy of −3.360 eV per atom and 11.6 Å³ per atom, and is listed with 12 atoms in its primitive cell. On its own mesh of k-points, that structure's gap is 4.0 eV in r²SCAN. The Materials Project or the COD lists a sample in that space group.", "The relaxed crystal is itself among the listed phases, one built by analogy with a form of YNbO₄.", "No moments survive from a start with parallel spins.", "The band gap is indirect, from the zone-boundary point k = (0, 0, 1) to a point near k = (0.55, 0.44, 0.03). The least direct gap lies at a point near k = (0, 0, 0.78). Here k is in the reciprocal axes of the conventional cell."]}, "run_times": {"relaxation_and_ground_state": ["The learned potential PET-MAD, first guess at the structure, which DFT may not use (12 atoms): 11 s on 4 vCPUs (Intel Xeon).", "r²SCAN single point, 2 runs (12 atoms): 9 s (75 k-points, spin-polarised) and 15 s (288 k-points) on 4 vCPUs (AMD EPYC).", "r²SCAN relaxation (12 atoms, 75 k-points, 5 steps): 16 s on 4 vCPUs (AMD EPYC).", "r²SCAN single point with band energies, 3 runs (12 atoms, 75 k-points): from 10 s (bands at 21 k-points) to 15 s (bands at 81 k-points) on 4 vCPUs (AMD EPYC), summing to 36 s.", "Together these used 5.8 vCPU-minutes."]}}